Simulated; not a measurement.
{"formula": "LaScO3", "space_group": "Pnma", "property": "point defect", "of": {"defect": "Zr on La's site"}, "method": {"name": "r²SCAN supercell at one k-point, searched from several starting structures in PBEsol, corrected for its size, and set against HSE06's band edges", "program": "VASP 6.6.1, with our DFT code for the band edges and the permittivity, our DFT code for the search for higher spins, and pydefect 0.10.1 for the correction", "known_error": "Twenty donors' levels were 0.15 eV from measured ones on average, but the seven deeper than 0.1 eV were 0.4 off and the worst 1.4; formation energies were 0.5 eV off for Schottky and Frenkel pairs, nearly all in halides, and a like calculation of neutral oxygen vacancies was 0.8 eV off."}, "notes": ["Charges from +1 to −1 were calculated, in a supercell of 80 atoms whose images lie 11.4 Å apart. There, at one mean-value k-point, away from Γ, VASP relaxed nine defect structures with PBEsol, and then, with r²SCAN, the best at each charge that the defect held. A relaxation stops, often at its first step in the second functional, once it is predicted to gain under 4 meV more in the first or 8 meV in the second, and that gain is counted. One that runs out of steps may have up to 50 meV left. The size correction (after Kumagai and Oba) uses a static permittivity of 29 to 31 by axis.", "The remaining notes are on the crystal's structure and ground state.", "The gap in r²SCAN is typically 20 to 30% too narrow, by our tests."], "caution": "Some of these results are doubtful; see the notes after them.", "structure": {"cell": {"a": 5.796, "b": 8.097, "c": 5.678}, "sites": [["La", "4c", 0.0438, 0.25, 0.4891], ["Sc", "4a", 0, 0, 0], ["O", "4c", 0.4679, 0.25, 0.598], ["O", "8d", 0.2042, 0.5522, 0.7043]], "relaxed_in": "r²SCAN", "starting_structure": "a measured one from the Crystallography Open Database"}, "values": {"host_band_gap_eV": 5.85, "stable_charges": [1, 0, -1], "transition_levels": [{"charges": "+1/0", "above_valence_band_eV": 5.0, "below_conduction_band_eV": 0.85}, {"charges": "0/-1", "above_valence_band_eV": 5.33, "below_conduction_band_eV": 0.52}], "formation_energy_with_fermi_level_at_valence_band_top_eV": {"+1": -3.07, "0": 1.93, "-1": 7.26}, "formation_energy_with_fermi_level_in_mid_gap_eV": -0.15, "growth_for_these_energies": {"favours_the_defect": "most", "chemical_potentials_from_elements_at_0_K_eV": {"Zr": -0.24, "La": -1.16}, "in_equilibrium_with": ["solid Sc₂O₃ from the Materials Project", "solid ZrO (structure by analogy)", "solid La₂Zr₂O₇ from the Materials Project"]}, "unpaired_electrons": {"+1": 0, "0": 1, "-1": null}, "capture_of_a_carrier": {"charge_before": 0, "captures": "hole", "zero_phonon_line_eV": 5.0, "relaxation_energy_eV": 1.25, "mean_phonon_energy_meV": 54, "huang_rhys_factor": null, "classical_barrier_to_nonradiative_capture_eV": null, "emission_peak_if_radiative_eV": 3.75, "emission_width_at_300_K_eV": 0.69}}, "ground_state": {"method": "r²SCAN", "program": "our DFT code", "energy_above_hull_meV_per_atom": 0, "magnetic_order": "none"}, "notes_on_the_results": {"notes": ["Aligned by the mean electrostatic potential, HSE06's valence-band top lies 0.70 eV below r²SCAN's, and its conduction-band bottom 0.62 eV above r²SCAN's, whose gap is 4.53 eV with the supercell's settings. Unless it is said below, a deep level stays put while those edges move, so its depth changes by that edge's shift.", "At a charge of +1, it has 8 O at 2.10 to 3.07 Å, where La had 8 O at 2.39 to 2.89 Å. At a charge of 0, with one unpaired electron and 77% of the atoms' spin on one Zr, it has 6 O at 2.11 to 2.61 Å, where La had 8 O at 2.39 to 2.89 Å (of which 2 O are now 3.31 to 3.37 Å away), and lies 0.4 Å off the site. At a charge of −1, with two unpaired electrons and 67% of the atoms' spin on one Zr, it has 5 O at 2.19 to 2.50 Å, where La had 8 O at 2.39 to 2.89 Å (of which 3 O are now 2.72 to 3.48 Å away), and lies 0.5 Å off the site.", "Where a closed shell's last filled and first empty orbitals lay close in energy and were at least partly localised, our DFT code relaxed it in r²SCAN both without spin and as a triplet. For the charge of −1, where they lay 0.50 eV apart, the triplet was then relaxed in VASP too, and there it lies 0.07 eV lower than the closed shell, and so takes its place. So the spin at −1 is unsure in r²SCAN. No state with opposed spins and no net moment was sought.", "At a charge of 0 the defect can capture a hole from the valence-band top, which frees 5.00 eV. The atoms then move, by 6.1 amu^½ Å in mass-weighted distance, and give 1.25 eV to phonons, so the emission peaks at 3.75 eV. Of that relaxation, 0.36 eV is the correction for the cell's size, mostly for the ions' polarisation beyond it. The motion and its forces are only those within the cell. By the forces that set off that motion, the phonons' mean energy is 54 meV. That makes the band 0.61 eV wide at half its height in the cold, and 0.69 eV at 300 K. The classical barrier to capture and the Huang–Rhys factor are too sensitive to the small forces that were left on the initial structure to be given. Any error in HSE06's gap passes into these energies. Stiff modes rule the phonons' mean energy, and far softer ones the atoms' motion, so a Huang–Rhys factor made from that energy couldn't be trusted. The hole is taken from its band's edge, though by this method it first traps itself in this crystal, by 0.35 eV, which would lower the zero-phonon line by as much. In our tests in GaN, this method's emission peaks were 0.15 to 0.9 eV too low.", "Where Zr has a partly filled d or f shell, its levels are less sure, since r²SCAN misplaces such a shell. Much of the conduction-band bottom lies on La, whose 4f levels r²SCAN misplaces, so the defect's levels are less sure than usual.", "O₂ is taken as no richer than at 1000 K and 1 bar, and all else is at 0 K. With the Fermi level less than 3.07 eV above the valence-band top its energy is below zero, so it would form until it had pushed the Fermi level back.", "The level (0/−1) lies inside r²SCAN's own conduction band, and would leave the gap if it moved with that edge to HSE06's. Each charge's spin was chosen in PBEsol, unless a triplet was run as above, and at a k-point that splits degenerate levels, so a higher one may be the true one. Places off the site weren't searched at a charge of +1, and so small an ion may lie lower at one. Only the nearest neighbours are listed, so longer bonds may be left out. HSE06 often makes so wide a gap too narrow, by a few tenths of an eV or, in the widest, by over 2 eV, so levels may lie further from one edge or both than is given, and one just inside the true gap may be missed. The edges' error also passes into the formation energies of charged states, and of those with a shallow or localised carrier."]}, "run_times": {"this_property": ["Our DFT code, r²SCAN single point (20 atoms, 36 k-points): 10 s on 4 vCPUs (AMD EPYC).", "Our DFT code, HSE06 single point with band energies (20 atoms, 24 k-points, bands at 4 k-points): 71 s on 16 vCPUs (AMD EPYC).", "Our DFT code, r²SCAN single point with band energies (20 atoms, 90 k-points, bands at 4 k-points): 12 s on 4 vCPUs (AMD EPYC).", "Our DFT code, r²SCAN DFPT Γ-point phonons, permittivity and Born charges with their ground state (20 atoms, 36 k-points, further k-points of its own for the field's response): 31 s on 16 vCPUs (AMD EPYC).", "pydefect, finite-size charge corrections, 12 runs: 2 to 5 s each on 4 vCPUs, summing to 29 s.", "Our DFT code, r²SCAN relaxation of a supercell's atoms, to compare its spins, 2 runs (80 atoms, 1 k-point): 81 s (3 steps) and 5.1 min (spin-polarised, 5 steps) on 4 vCPUs (Intel Xeon).", "Its runs, timed or not, include those on the perfect crystal, and any on an element, but not those behind its hull of competing phases."]}}